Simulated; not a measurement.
{"formula": "Sr9Ni7O21", "space_group": "R-3c", "property": "refractive index and optical absorption", "method": {"name": "r²SCAN+U by independent particles, moved to HSE06's gap, without excitons, local fields, phonons or spin–orbit coupling", "program": "dft", "known_error": "We have no test on magnets, and in our tests on 54 other crystals with direct gaps over 1.2 eV, it missed the refractive index measured below the gap by 3% on average."}, "notes": ["In a magnet one shift for all transitions is crude, and those within an ion's own shell, which colour many such crystals, are missing.", "The onsets share the error of HSE06's gap. In our tests on 44 magnetic insulators of 3d metals, HSE06 missed the measured gap, mostly an edge of absorption, by 0.7 eV on average, and was usually too wide.", "The remaining notes are on the crystal's structure and ground state.", "In our tests on oxides of divalent Mn or Ni, the gap in r²SCAN with a U was mostly too narrow, by up to 1.8 eV.", "r²SCAN+U can choose the wrong magnetic order, or give one to a crystal that really has none."], "caution": "The crystal's structure or ground state is in some doubt; see the notes after the results.", "structure": {"cell": {"a": 9.486, "c": 35.733}, "sites": [["Sr", "18e", 0.3255, 0, 0.25], ["Sr", "36f", 0.0033, 0.3582, 0.3618], ["Ni", "6b", 0, 0, 0], ["Ni", "12c", 0, 0, 0.0683], ["Ni", "12c", 0, 0, 0.1407], ["Ni", "12c", 0, 0, 0.2152], ["O", "18e", 0.8504, 0, 0.25], ["O", "36f", 0.0251, 0.1655, 0.4015], ["O", "36f", 0.0007, 0.1599, 0.3152], ["O", "36f", 0.0191, 0.162, 0.5326]], "relaxed_in": "r²SCAN+U (U = 2.4 eV on Ni)", "starting_structure": "a calculated one from the Materials Project"}, "values": {"refractive_index_at_long_wavelengths": 2.25, "electronic_permittivity": 5.07, "refractive_index_at_589_nm": 2.42, "refractive_index_at_589_nm_by_polarisation": {"across c": 2.35, "along c": 2.56}, "birefringence_at_long_wavelengths": 0.159, "birefringence_at_589_nm": 0.212, "abbe_number": null, "onset_of_direct_absorption_at_1_per_μm_eV": 2.69, "onset_above_band_gap_eV": 0.04, "onset_of_direct_absorption_at_10_per_μm_eV": 3.11, "direct_absorption_at_589_nm_per_μm": 0, "efficiency_of_an_ideal_solar_cell_0.5_μm_thick_by_direct_absorption_percent": 8.8}, "ground_state": {"method": "r²SCAN+U", "program": "dft", "energy_above_hull_meV_per_atom": 3, "magnetic_order": "antiferromagnetic", "kind_of_order_is_decided_in_this_method": false}, "notes_on_the_results": {"notes": ["Every transition is moved up by 1.12 eV, which makes the least direct gap 2.68 eV, as in HSE06. The band gap in HSE06 is 2.66 eV, and without phonons nothing is absorbed between the two.", "The transition across r²SCAN+U's least direct gap, at Γ, is weak: its Kane energy 2|p|²/m is 0.01 eV, as a mean over polarisations (0.00 across c and 0.04 along c). Several states lie at each end, and the Kane energy is summed over those at one end. The first transition at that point whose mean Kane energy is 1 eV or more lies 1.33 eV higher.", "The polarisations' onsets lie close together: their spread, from where one reaches 1 per μm to where all do, is 0.05 eV.", "Up to 10 eV, the mean ε₂, smoothed by 0.1 eV, has peaks of 7.3 at 4.3 eV and 6.7 at 5.8 eV.", "The mean index rises by 0.1975 from 656 to 486 nm, for an Abbe number of 7.2, which doesn't count, since the crystal absorbs at or near those wavelengths.", "Sunlight (AM1.5G) offers 4.5 mA/cm² above the band gap of 2.66 eV, of which a film 500 nm thick on a mirror, with no reflection at its front, absorbs 4.0. With only the radiative loss of a perfect absorber with that gap, a film's efficiency would be 8.8%.", "The remaining notes are on the crystal's structure and ground state.", "The magnetic order is undecided, since the lowest states are too close to rank with confidence."]}, "run_times": {"this_property": ["HSE06 single point with band energies (74 atoms, 4 k-points, bands at 3 k-points, spin-polarised): 2.2 min on 32 vCPUs (AMD EPYC).", "r²SCAN+U single point with independent-particle optics (74 atoms, 50 k-points, 707 bands, k·p interpolation between the k-points, spin-polarised): 6.6 min on 16 vCPUs (AMD EPYC).", "r²SCAN+U single point with independent-particle optics (74 atoms, 50 k-points, 1 k-point for the optics, 261 empty bands, spin-polarised): 8.5 min on 16 vCPUs (AMD EPYC).", "Together these used 5.2 vCPU-hours."]}}